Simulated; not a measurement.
{"formula": "Zr2CoAl3", "space_group": "R-3m", "property": "plasma frequency and Fermi velocity", "method": {"name": "r²SCAN", "program": "The DFT code and BoltzTraP2 26.3.1", "known_error": "In our tests on 28 metals, its plasma frequencies missed the measured ones by 13% in the median and were mostly too high, most of all in the magnets Fe and FeSn, at 1.7 and 2.6 times the measured."}, "notes": ["BoltzTraP2 interpolated the bands from 2119 irreducible k-points. The sums over the Fermi surface are at 300 K, without spin–orbit coupling, averaged over magnetic domains. The plasma frequency is Drude's, unscreened. All electrons are taken to have one mean free path λ, which isn't calculated. Correlations that make electrons heavier are left out.", "These are the figures of the magnetic order that is given, and can change much with that order.", "The remaining notes are on the crystal's structure and ground state.", "r²SCAN puts the magnetic metals Cr, Fe and Co too low in energy beside many of their compounds, so one that has been made can seem unstable, most of all where that element is among its competing phases.", "A non-collinear magnetic order, of which none was calculated, may be lower.", "r²SCAN can give a metal moments that are too large, or that the real one lacks, and can choose the wrong order."], "values": {"plasma_frequency_eV": 2.55, "rms_fermi_velocity_1e5_m_per_s": 2.82, "resistivity_times_mean_free_path_1e-16_ohm_m2": 23.4, "lowest_plasma_frequency_eV": 2.31, "highest_plasma_frequency_eV": 2.96, "resistivity_times_mean_free_path_along_best_axis_1e-16_ohm_m2": 17.7, "resistivity_times_mean_free_path_along_worst_axis_1e-16_ohm_m2": 27.9}, "structure": {"cell": {"a": 5.247, "c": 12.611}, "sites": [["Zr", "6c", 0, 0, 0.3733], ["Co", "3a", 0, 0, 0], ["Al", "9d", 0.5, 0, 0.5]], "relaxed_in": "r²SCAN", "starting_structure": "a calculated one from the Materials Project"}, "ground_state": {"method": "r²SCAN", "program": "dft", "energy_above_hull_meV_per_atom": 16, "magnetic_order": "antiferromagnetic"}, "notes_on_the_results": {"notes": ["The plasma frequency is 2.31 eV in the ab plane and 2.96 along c, with a root mean square of 2.55. On their own k-mesh, these sums have 0.52 states per eV and atom at the Fermi level.", "The resistivity times λ is 27.9 × 10⁻¹⁶ Ω m² in the ab plane and 17.7 along c, with a harmonic mean of 23.4.", "The remaining notes are on the crystal's structure and ground state.", "Another structure of this formula, one from Alexandria in space group P6_3/mmc, lies 12 meV per atom below the crystal."]}, "run_times": {"this_property": ["r²SCAN single point with band energies, 10 runs (12 atoms, 512 k-points, spin-polarised): from 24 s (bands at 115 k-points) to 49 s (bands at 706 k-points) on 16 vCPUs (AMD EPYC), summing to 6.0 min.", "BoltzTraP2, band interpolation and Boltzmann transport, 4 runs (12 atoms, 14 bands): from 4 s (115 irreducible k-points) to 27 s (2,119 irreducible k-points) on 4 vCPUs (AMD EPYC), summing to 41 s.", "Together these used 98 vCPU-minutes."]}}